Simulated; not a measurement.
{"formula": "YbAlB4", "space_group": "Cmmm", "property": "plasma frequency and Fermi velocity", "method": {"name": "r²SCAN", "program": "The DFT code and BoltzTraP2 26.3.1", "known_error": "In our tests on 28 metals, its plasma frequencies missed the measured ones by 13% in the median and were mostly too high, most of all in the magnets Fe and FeSn, at 1.7 and 2.6 times the measured."}, "notes": ["BoltzTraP2 interpolated the bands from 735 irreducible k-points. The sums over the Fermi surface are at 300 K, without spin–orbit coupling. The plasma frequency is Drude's, unscreened. All electrons are taken to have one mean free path λ, which isn't calculated. Correlations that make electrons heavier are left out.", "The remaining notes are on the crystal's structure and ground state.", "r²SCAN binds trivalent Yb too weakly, by about 0.6 eV for each Yb atom beyond its usual error, and divalent YbCl₂ by 0.4, in our tests against measurement. It also puts Yb's filled 4f levels too high, which narrows the gap of a compound of divalent Yb or closes it."], "values": {"plasma_frequency_eV": 3.22, "rms_fermi_velocity_1e5_m_per_s": 3.6, "resistivity_times_mean_free_path_1e-16_ohm_m2": 19.0, "lowest_plasma_frequency_eV": 2.21, "highest_plasma_frequency_eV": 4.42, "resistivity_times_mean_free_path_along_best_axis_1e-16_ohm_m2": 11.0, "resistivity_times_mean_free_path_along_worst_axis_1e-16_ohm_m2": 35.3}, "structure": {"cell": {"a": 7.324, "b": 9.351, "c": 3.469}, "sites": [["Yb", "4i", 0, 0.1994, 0], ["Al", "4g", 0.3175, 0, 0], ["B", "4h", 0.1201, 0, 0.5], ["B", "4j", 0, 0.4075, 0.5], ["B", "8q", 0.2226, 0.3401, 0.5]], "relaxed_in": "r²SCAN", "starting_structure": "a calculated one from the Materials Project"}, "ground_state": {"method": "r²SCAN", "program": "dft", "energy_above_hull_meV_per_atom": 0, "magnetic_order": "none"}, "notes_on_the_results": {"notes": ["The plasma frequency is 4.42 eV along c, 2.58 along a and 2.21 along b, with a root mean square of 3.22. On their own k-mesh, these sums have 0.30 states per eV and atom at the Fermi level.", "The resistivity times λ is 11.0 × 10⁻¹⁶ Ω m² along c, 26.2 along a and 35.3 along b, with a harmonic mean of 19.0.", "The remaining notes are on the crystal's structure and ground state.", "Spin–orbit coupling takes the ground state's density of states at the Fermi level from 0.31 to 0.46 per eV per atom."]}, "run_times": {"this_property": ["r²SCAN single point with band energies, 5 runs (12 atoms, 384 k-points): from 10 s (bands at 118 k-points) to 19 s (bands at 735 k-points) on 16 vCPUs, summing to 64 s.", "BoltzTraP2, band interpolation and Boltzmann transport, 3 runs (12 atoms, 13 bands): from 10 s (735 irreducible k-points) to 13 s (118 irreducible k-points) on 4 vCPUs (AMD EPYC), summing to 35 s.", "Together these used 19 vCPU-minutes."]}}